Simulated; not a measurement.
{"formula": "AgGa2Al5", "space_group": "I4/mmm", "property": "orbital make-up of the electronic states", "method": {"name": "r²SCAN, with Löwdin's projections of the states", "program": "our DFT code", "known_error": "In our tests on 61 crystals, our DFT code and VASP agreed within 0.05 eV on a centre and 1 point on a share nine times in ten, but another choice of orbitals often changes a share by 10 to 60% of itself, and typically moves a centre by 0.1 eV, or by 0.3 for an early metal's d and 0.7 for a metal's p."}, "notes": ["Our DFT code projects the states on free atoms' orbitals, made orthogonal by Löwdin's method, and our own script averages over energy, so counts and shares are approximate.", "A shell's centre is the mean energy of the middle 80% of its filled states, over all its element's atoms, and its marks are the means around their 10% and 90% points. Its count includes its share of the bonds, so a formally empty shell has one too.", "Energies are from the Fermi level, and states are counted down to −12 eV, or −17 for Ga 4s, Ga 4p and Al 3p. A shell may have gaps between its marks, so its centre is a mean and needn't be a level. Weight in a distant band can pull a mark far out, and the centre too.", "Densities of states are of both spins, and are converged to about 5%, except beside narrow peaks and in dips. Those at the Fermi level are averaged over about 0.1 eV, so beside a steep edge they take in its tail.", "The rest of the states lies in shells that aren't named, such as most elements' outer s, or in no orbital, as between the atoms. Most metals' empty p shells aren't projected on, so their neighbours' counts and shares take in part of that weight."], "values": {"filled_shells": {"Ag 4d": {"electrons_per_atom": 9.7, "centre_eV": -5.99, "lower_mark_eV": -6.9, "upper_mark_eV": -4.3}, "Ga 4s": {"electrons_per_atom": 1.1, "centre_eV": -6.12, "lower_mark_eV": -10.4, "upper_mark_eV": -1.1}, "Ga 4p": {"electrons_per_atom": 2.2, "centre_eV": -4.36, "lower_mark_eV": -8.8, "upper_mark_eV": -0.9}, "Al 3p": {"electrons_per_atom": 2.0, "centre_eV": -4.7, "lower_mark_eV": -9.4, "upper_mark_eV": -0.9}}, "states_at_the_fermi_level_per_eV_per_atom": 0.3, "mean_states_per_eV_per_atom_in_ranges_from_the_fermi_level": {"−1.5 to 0 eV": 0.33, "−0.3 to 0 eV": 0.34, "0 to 0.3 eV": 0.28, "0 to 1.5 eV": 0.37}, "shares_at_the_fermi_level_percent": {"Al 3p": 41, "Ga 4p": 15, "Ga 4s": 9, "Ag 4d": 3, "the rest": 32}, "states_at_the_fermi_level_per_eV_per_atom_of_its_element": {"Ag 4d": 0.067, "Ga 4s": 0.11, "Ga 4p": 0.18, "Al 3p": 0.19}}, "structure": {"cell": {"a": 5.713, "c": 8.007}, "sites": [["Ag", "2a", 0, 0, 0], ["Ga", "4c", 0, 0.5, 0], ["Al", "2b", 0, 0, 0.5], ["Al", "8f", 0.25, 0.25, 0.25]], "relaxed_in": "r²SCAN", "starting_structure": "a calculated one from the Alexandria database"}, "ground_state": {"method": "r²SCAN", "program": "our DFT code", "energy_above_hull_meV_per_atom": 82, "magnetic_order": "none"}, "notes_on_the_results": {"notes": ["Within 1.5 eV of the Fermi level the density of states, per eV and atom and averaged over about 0.1 eV, is highest (0.41) at +0.55 eV. Within 1.5 eV of the Fermi level it is lowest (0.27) at +0.10 eV.", "The remaining notes are on the crystal's structure and ground state.", "The crystal's relaxation began in space group C2/m with 8 atoms in the primitive cell, and ended within 0.03 Å of the higher symmetry of space group I4/mmm."]}, "run_times": {"this_property": ["Our DFT code, r²SCAN single point with density of states (8 atoms, 576 k-points, 3,136-point k-mesh for the density of states): 24 s on 16 vCPUs (AMD EPYC)."]}}